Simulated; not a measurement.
{"material": "amorphous SiO₂/largely crystalline HfO₂ with an oxide layer of 50% Lu and 50% Ti", "family": "dipole layers between amorphous silica and largely crystalline hafnia", "design": {"dopant": "Lu", "codopant": "Ti", "share": 50}, "added_cations_1e14_per_cm2": {"Lu": 3.63, "Ti": 3.63}, "method": "Learned potentials made this structure. NEP89 quenched the two films, and PET-MAD relaxed them, and then, with every mass set to 25 u, melted the middle of the stack at 5000 K, held it at 3200 K for 4.5 ps, cooled it to 1400 K in 9 ps and then to 100 K, and relaxed it. r²SCAN at 500 eV (PAW, Γ point, dipole correction) then relaxed it for up to 12 steps, towards 0.12 eV/Å. Atoms tagged 0 stayed where the potentials put them, and those tagged 2 moved as one body. The undoped stacks' and crystalline oxides' values were calculated beforehand in the DFT code, with the same PAW files. A threshold shift is the vacuum step of a blank, which is the same stack with a layer of HfO₂, less this stack's.", "check_against_measurements": "This method missed its check: for six elements, differences between mean shifts were 0.32 V off, where 0.25 was allowed and predicting no change gives 0.44. That supports a large change's direction, and not its size. The other quantities are unchecked. No measured shift was compared for Lu. Measured with Ti alone, in other stacks: about +0.25 V for 1 nm of its oxide (Maeng et al., Applied Physics Letters 96, 082905, 2010).", "limits": "There is no silicon channel, gate metal or fixed charge, and the layer was put at the interface by hand. The potentials have no explicit long-range electrostatics. PET-MAD's energies favour large dipoles more than r²SCAN's do, so it probably exaggerates differences between layers. The slab's free faces can set its gap. The melt's height is fixed by an assumed volume for each oxide, which the added thickness mostly repeats.", "note": "This is one small glass. Its step scatters from glass to glass by 0.6 to 1.2 V, depending on the layer, so only the mean of many is a prediction. A state's shares are as the DFT code divides it among the atoms, and another division would give other shares.", "zero_of_the_shifts": "The blank only adds HfO₂ to HfO₂, which should shift nothing, yet its vacuum step lies 0.26 ± 0.05 V from that of the stack with no layer, for an unknown cause. So the zero of these shifts is unsure by about that much, and those from the blank were mostly more negative than the measured ones. This layer's mean shift is negative from the blank and positive from the stack with no layer, so the calculation doesn't show which way it moves a threshold.", "threshold_shift_of_all_cells_V": {"mean": -0.128, "standard_error": 0.069, "cells": 127, "mean_from_the_stack_with_no_layer": 0.135}, "r2SCAN": {"vacuum_step_hafnia_less_silica_eV": -0.853, "slab_gap_eV": 3.495, "highest_filled_state_shares": {"Si": 0.0, "O": 0.93, "Hf": 0.06, "Ti": 0.0, "Lu": 0.0}, "lowest_empty_state_shares": {"Si": 0.01, "O": 0.22, "Hf": 0.01, "Ti": 0.75, "Lu": 0.01}, "threshold_shift_V": -0.763, "largest_force_left_eV_per_angstrom": 0.102, "dopants": {"Lu": {"effective_coordination_number": 5.32, "oxygen_bond_angstrom": 2.21, "share_of_its_oxygens_on_Si": 0.38, "share_of_its_oxygens_on_Hf": 0.67}, "Ti": {"effective_coordination_number": 4.41, "oxygen_bond_angstrom": 1.869, "share_of_its_oxygens_on_Si": 0.2, "share_of_its_oxygens_on_Hf": 0.6}}, "Si_O_Si_bridges": 43, "oxygens_on_one_Si": 10, "O_O_bonds": 0}, "structure_from_the_learned_potentials": {"cell_angstrom": [10.5, 10.5, 29.0], "elements": "Si O Si O O O O O O Si O O O O Si Si O Si O Si O O O O Si O Si Si O O Si O O Si Si Si O O O Si O Si O O O Si Si Si Si O O O O O O O O O O O Si Si O O Si O O Si O O O O Hf O O O O O O O O O O O Hf Hf Hf O Hf O O O O O Hf Hf O O Hf O Hf O O O Hf O O O O Hf Hf O O Hf O O O O Hf Hf O O Hf Hf O O Hf O O Hf O O O Hf Hf O O O Hf O Hf O Hf O O Ti Lu O O O Ti Lu O O O O Lu O O O Lu Ti O Ti O O", "tags": "1110101011001010111000011000011000001001101011011110011011100010000111001111212221121112122211122121222212112221222121112112111221111221122122221111111111111111111111", "positions_angstrom": [[4.235, 0.162, 14.685], [10.461, 1.009, 10.436], [1.434, 8.552, 10.812], [9.895, 1.526, 6.224], [6.26, 3.133, 12.377], [2.95, 8.216, 5.502], [4.592, 6.812, 12.48], [3.954, 6.67, 8.926], [7.868, 5.38, 12.578], [0.222, 0.631, 12.045], [7.539, 0.433, 5.455], [5.524, 9.154, 5.426], [1.82, 7.227, 11.748], [8.316, 4.594, 7.867], [6.288, 9.827, 10.947], [4.426, 3.384, 8.749], [2.108, 4.448, 11.992], [7.164, 4.826, 9.018], [2.089, 2.476, 10.324], [0.412, 2.685, 6.767], [1.203, 8.597, 7.413], [1.874, 0.763, 8.391], [1.94, 2.366, 6.35], [6.932, 6.261, 9.71], [9.388, 5.811, 13.302], [10.326, 4.081, 6.202], [7.068, 9.426, 5.897], [8.041, 10.284, 8.496], [0.317, 2.795, 8.395], [5.319, 8.751, 10.148], [2.215, 2.813, 11.902], [9.375, 7.399, 7.447], [2.1, 6.208, 6.996], [9.219, 7.242, 5.83], [4.06, 9.236, 6.156], [2.875, 1.327, 7.201], [1.118, 1.882, 12.633], [3.12, 4.274, 8.421], [8.546, 5.795, 5.504], [7.713, 3.827, 11.866], [5.688, 0.772, 11.449], [1.636, 7.568, 6.223], [6.861, 8.992, 12.17], [5.764, 4.244, 8.396], [7.646, 3.882, 10.272], [5.059, 2.286, 11.655], [8.265, 1.59, 6.332], [4.079, 8.294, 9.167], [1.316, 5.702, 11.316], [4.721, 2.95, 10.256], [7.552, 10.212, 10.005], [0.289, 7.352, 5.297], [3.415, 0.221, 6.157], [10.326, 5.592, 11.965], [2.761, 8.847, 9.924], [9.588, 9.929, 8.161], [3.994, 7.0, 15.267], [5.536, 1.076, 14.239], [8.765, 2.813, 12.426], [7.849, 1.303, 7.911], [10.303, 8.498, 8.21], [2.657, 5.803, 8.47], [1.516, 5.768, 9.684], [7.112, 9.356, 7.529], [8.732, 4.411, 6.323], [4.313, 8.902, 7.707], [8.168, 8.371, 5.295], [0.996, 1.722, 9.399], [9.523, 0.314, 13.064], [0.186, 8.235, 9.792], [4.19, 2.051, 7.847], [7.878, 3.098, 5.831], [4.356, 4.238, 17.901], [9.451, 5.659, 17.943], [0.897, 5.818, 20.03], [7.718, 0.084, 16.385], [0.812, 4.142, 23.704], [7.868, 3.182, 19.861], [4.313, 4.143, 23.704], [0.813, 9.392, 23.704], [9.565, 1.733, 21.695], [6.354, 3.118, 17.744], [4.202, 8.242, 19.723], [7.813, 9.391, 23.703], [7.804, 9.927, 18.251], [7.8, 4.516, 18.374], [6.051, 1.968, 19.637], [4.314, 9.391, 23.704], [2.59, 7.057, 19.517], [6.064, 9.709, 21.884], [6.062, 1.736, 21.695], [9.564, 9.708, 21.883], [4.318, 2.844, 16.323], [4.252, 0.634, 20.022], [0.03, 4.66, 16.362], [2.562, 8.241, 23.275], [4.31, 6.951, 23.642], [9.65, 4.887, 14.606], [9.564, 2.992, 23.277], [3.214, 6.025, 17.817], [4.314, 5.576, 22.174], [7.815, 4.142, 23.705], [7.816, 6.95, 23.645], [4.315, 1.702, 23.651], [9.798, 6.925, 19.549], [2.563, 4.46, 21.886], [6.016, 0.673, 18.144], [2.867, 0.996, 14.96], [9.564, 4.456, 21.882], [6.064, 2.991, 23.278], [9.564, 8.24, 23.275], [2.489, 3.339, 17.946], [0.813, 6.95, 23.648], [4.315, 0.329, 22.179], [2.558, 6.987, 21.69], [4.26, 5.738, 20.088], [0.814, 1.701, 23.65], [3.674, 2.35, 12.467], [6.169, 1.554, 16.217], [0.733, 9.69, 18.26], [2.565, 1.739, 21.696], [4.779, 10.309, 16.182], [9.638, 2.046, 19.602], [2.563, 2.993, 23.279], [9.692, 0.694, 18.08], [2.369, 0.767, 17.829], [2.45, 2.035, 19.574], [6.065, 4.459, 21.886], [6.064, 6.984, 21.692], [5.839, 6.97, 19.583], [4.384, 3.125, 19.572], [0.878, 0.494, 19.977], [0.357, 6.984, 16.359], [7.815, 0.326, 22.177], [0.813, 5.578, 22.174], [9.327, 8.612, 18.464], [7.831, 6.043, 19.97], [7.813, 1.7, 23.646], [0.815, 0.328, 22.178], [9.213, 3.237, 17.437], [7.816, 5.575, 22.175], [9.567, 6.984, 21.692], [6.063, 8.241, 23.274], [2.564, 9.712, 21.887], [6.4, 8.539, 18.456], [2.428, 6.801, 16.256], [9.541, 1.355, 16.032], [9.417, 7.353, 13.809], [1.787, 7.893, 14.486], [1.128, 9.746, 11.85], [2.502, 2.12, 16.401], [6.461, 6.971, 11.633], [2.392, 8.458, 17.666], [1.91, 5.131, 15.825], [7.813, 0.552, 20.01], [7.764, 2.211, 15.104], [4.281, 9.777, 18.246], [0.109, 9.762, 16.077], [0.802, 2.682, 15.925], [0.743, 3.053, 19.818], [7.606, 1.254, 13.256], [0.11, 8.204, 15.078], [0.91, 8.283, 19.708], [3.56, 7.679, 13.656], [4.054, 9.425, 13.656], [6.041, 5.594, 18.077]]}, "structure_after_r2SCAN": {"cell_angstrom": [10.5, 10.5, 29.0], "elements": "Si O Si O O O O O O Si O O O O Si Si O Si O Si O O O O Si O Si Si O O Si O O Si Si Si O O O Si O Si O O O Si Si Si Si O O O O O O O O O O O Si Si O O Si O O Si O O O O Hf O O O O O O O O O O O Hf Hf Hf O Hf O O O O O Hf Hf O O Hf O Hf O O O Hf O O O O Hf Hf O O Hf O O O O Hf Hf O O Hf Hf O O Hf O O Hf O O O Hf Hf O O O Hf O Hf O Hf O O Ti Lu O O O Ti Lu O O O O Lu O O O Lu Ti O Ti O O", "tags": "1110101011001010111000011000011000001001101011011110011011100010000111001111212221121112122211122121222212112221222121112112111221111221122122221111111111111111111111", "positions_angstrom": [[4.37, -0.578, 14.329], [10.529, 0.919, 10.447], [1.483, 8.503, 10.781], [9.895, 1.526, 6.224], [6.3, 2.769, 12.326], [2.95, 8.216, 5.502], [4.815, 6.266, 12.127], [3.954, 6.67, 8.926], [7.916, 4.949, 12.515], [0.346, 0.555, 12.054], [7.539, 0.433, 5.455], [5.524, 9.154, 5.426], [1.828, 7.115, 11.633], [8.316, 4.594, 7.867], [6.238, 9.717, 10.853], [4.426, 3.384, 8.749], [2.195, 4.439, 11.97], [7.183, 4.737, 9.023], [2.076, 2.492, 10.319], [0.412, 2.685, 6.767], [1.203, 8.597, 7.413], [1.874, 0.763, 8.391], [1.94, 2.366, 6.35], [7.105, 6.163, 9.757], [9.447, 5.286, 13.16], [10.326, 4.081, 6.202], [7.068, 9.426, 5.897], [8.041, 10.284, 8.496], [0.317, 2.795, 8.395], [5.394, 8.571, 10.083], [2.251, 2.794, 11.9], [9.375, 7.399, 7.447], [2.1, 6.208, 6.996], [9.219, 7.242, 5.83], [4.06, 9.236, 6.156], [2.875, 1.327, 7.201], [1.149, 1.864, 12.629], [3.12, 4.274, 8.421], [8.546, 5.795, 5.504], [7.705, 3.451, 11.747], [5.43, 0.581, 11.194], [1.636, 7.568, 6.223], [6.924, 9.0, 12.11], [5.764, 4.244, 8.396], [7.58, 3.66, 10.178], [5.008, 2.12, 11.578], [8.265, 1.59, 6.332], [4.097, 8.261, 9.15], [1.318, 5.597, 11.214], [4.698, 2.958, 10.263], [7.542, 10.2, 10.0], [0.289, 7.352, 5.297], [3.415, 0.221, 6.157], [10.322, 5.326, 11.765], [2.804, 8.839, 9.91], [9.588, 9.929, 8.161], [4.238, 6.299, 14.899], [5.632, 0.398, 13.92], [8.774, 2.386, 12.152], [7.849, 1.303, 7.911], [10.303, 8.498, 8.21], [2.657, 5.803, 8.47], [1.465, 5.71, 9.598], [7.112, 9.356, 7.529], [8.732, 4.411, 6.323], [4.313, 8.902, 7.707], [8.168, 8.371, 5.295], [0.997, 1.712, 9.403], [9.732, 0.116, 13.139], [0.203, 8.23, 9.786], [4.19, 2.051, 7.847], [7.878, 3.098, 5.831], [4.588, 3.328, 17.646], [9.671, 4.728, 17.561], [1.15, 4.839, 19.61], [7.938, -0.79, 15.953], [1.069, 3.108, 23.3], [8.111, 2.206, 19.495], [4.57, 3.108, 23.3], [1.07, 8.357, 23.3], [9.822, 0.698, 21.29], [6.548, 2.17, 17.457], [4.473, 7.24, 19.353], [8.07, 8.356, 23.299], [8.06, 8.99, 17.804], [8.041, 3.545, 18.003], [6.287, 0.974, 19.266], [4.572, 8.356, 23.3], [2.838, 6.097, 19.135], [6.321, 8.674, 21.48], [6.319, 0.7, 21.29], [9.822, 8.673, 21.479], [4.517, 1.956, 16.038], [4.512, -0.387, 19.628], [0.282, 3.794, 16.028], [2.82, 7.206, 22.871], [4.567, 5.916, 23.238], [9.86, 4.25, 14.32], [9.821, 1.957, 22.872], [3.479, 5.116, 17.418], [4.571, 4.541, 21.77], [8.073, 3.107, 23.3], [8.073, 5.915, 23.24], [4.572, 0.666, 23.247], [10.057, 5.968, 19.154], [2.82, 3.425, 21.482], [6.264, -0.299, 17.754], [2.991, 0.218, 14.585], [9.821, 3.421, 21.478], [6.321, 1.956, 22.873], [9.821, 7.205, 22.871], [2.689, 2.489, 17.636], [1.071, 5.915, 23.244], [4.572, -0.706, 21.774], [2.815, 5.952, 21.286], [4.532, 4.709, 19.644], [1.071, 0.666, 23.246], [3.681, 2.272, 12.465], [6.329, 0.694, 15.91], [0.975, 8.759, 17.911], [2.822, 0.704, 21.292], [4.941, 9.454, 15.776], [9.857, 1.066, 19.222], [2.821, 1.958, 22.875], [9.916, -0.246, 17.679], [2.593, -0.115, 17.454], [2.686, 1.083, 19.205], [6.322, 3.424, 21.482], [6.322, 5.949, 21.288], [6.113, 6.005, 19.174], [4.601, 2.108, 19.246], [1.121, -0.502, 19.593], [0.665, 6.154, 16.218], [8.072, -0.709, 21.773], [1.07, 4.543, 21.77], [9.573, 7.676, 18.088], [8.082, 5.054, 19.579], [8.071, 0.665, 23.242], [1.072, -0.706, 21.773], [9.44, 2.314, 17.067], [8.073, 4.54, 21.771], [9.824, 5.949, 21.288], [6.321, 7.206, 22.87], [2.822, 8.677, 21.483], [6.66, 7.583, 18.05], [2.691, 5.933, 15.907], [9.724, 0.502, 15.589], [9.415, 6.79, 13.761], [1.938, 6.988, 14.195], [1.254, 9.687, 11.838], [2.694, 1.283, 16.087], [6.718, 6.828, 11.663], [2.682, 7.57, 17.309], [2.131, 4.29, 15.407], [8.059, -0.45, 19.605], [7.868, 1.499, 14.885], [4.553, 8.787, 17.862], [0.395, 8.934, 15.757], [1.0, 1.855, 15.6], [0.968, 2.054, 19.479], [7.673, 0.748, 12.983], [0.326, 7.353, 14.927], [1.165, 7.309, 19.32], [3.695, 6.977, 13.338], [4.153, 8.728, 13.257], [6.303, 4.655, 17.658]]}, "run_times": ["melt and quench of 2 cells with the learned potential PET-MAD, 64 runs (166 atoms): 2,174 to 5,168 s each on 4 vCPUs (AMD EPYC, Intel Xeon).", "r²SCAN relaxation, 128 runs (166 atoms): 127 to 1,199 s each on 16 vCPUs (AMD EPYC, Intel Xeon).", "HSE06 single point, 3 runs (166 atoms): 508 to 997 s each on 16 vCPUs (AMD EPYC, Intel Xeon)."]}